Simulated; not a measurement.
{"formula": "Nb6CoRu", "space_group": "Pm-3", "property": "altermagnetism and spin splitting", "method": {"name": "r²SCAN", "program": "dft", "known_error": "Its classing of a given order agreed with a second analysis for all 137 antiferromagnets in our tests, so it is as sure as the calculated order and structure."}, "notes": ["The remaining notes are on the crystal's structure and ground state.", "r²SCAN puts the magnetic metals Cr, Fe and Co too low in energy beside many of their compounds, so one that has been made can seem unstable, most of all where that element is among its competing phases.", "r²SCAN can give a metal moments that are too large, or that the real one lacks, and can choose the wrong order."], "structure": {"cell": {"a": 5.11}, "sites": [["Nb", "6f", 0.25, 0, 0.5], ["Co", "1a", 0, 0, 0], ["Ru", "1b", 0.5, 0.5, 0.5]], "relaxed_in": "r²SCAN", "starting_structure": "a guess, made by putting other elements into a structure that a learned potential had relaxed, and scaling its cell"}, "values": {"is_altermagnet": false, "largest_spin_moment_within_a_sphere_μB": 1.52}, "ground_state": {"method": "r²SCAN", "program": "dft", "energy_above_hull_meV_per_atom": 41, "magnetic_order": "antiferromagnetic"}, "notes_on_the_results": {"notes": ["In the calculated order, spins are opposed in 2/3 of the Co–Co pairs at 5.11 Å and in 2/3 at 7.23 Å. The real crystal's pattern can be another.", "It isn't an altermagnet, since a translation takes one spin's atoms to the other's, which makes the two spins' bands the same at every k-point. None of the orders that were searched is one."]}}